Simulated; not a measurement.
{"formula": "Li3BS3", "space_group": "Pnma", "property": "point defect", "of": {"defect": "Si on B's site"}, "method": {"name": "HSE06 supercell at one k-point, with the atoms held where r²SCAN left them after a search in PBEsol, and corrected for its size", "program": "VASP 6.6.1, with our DFT code for the band gap and the permittivities, and pydefect 0.10.1 for the correction"}, "notes": ["Charges from +1 to −1 were calculated, in a supercell of 56 atoms whose images lie 10.2 Å apart. There, at one mean-value k-point, away from Γ, VASP relaxed eleven defect structures with PBEsol, and then, with r²SCAN, the best at each charge that the defect held. A relaxation stops, often at its first step in the second functional, once it is predicted to gain under 4 meV more in the first or 8 meV in the second, and that gain is counted. One that runs out of steps may have up to 50 meV left. The size correction (after Kumagai and Oba) uses a static permittivity of 5.4 to 7.3 by axis.", "Only the nearest neighbours are listed, so longer bonds may be left out.", "The remaining notes are on the crystal's structure and ground state.", "The gap in r²SCAN is typically 20 to 30% too narrow, by our tests."], "caution": "Some of these results are doubtful; see the notes after them.", "values": {"host_band_gap_eV": 4.13, "stable_charges": [1, 0, -1], "transition_levels": [{"charges": "+1/0", "above_valence_band_eV": 2.02, "below_conduction_band_eV": 2.12}, {"charges": "0/-1", "above_valence_band_eV": 2.79, "below_conduction_band_eV": 1.34}]}, "structure": {"cell": {"a": 8.117, "b": 10.099, "c": 6.164}, "sites": [["Li", "4c", 0.0045, 0.25, 0.0479], ["Li", "8d", 0.17, 0.5095, 0.6039], ["B", "4c", 0.3809, 0.25, 0.8824], ["S", "4c", 0.2976, 0.25, 0.1584], ["S", "8d", 0.078, 0.5939, 0.2417]], "relaxed_in": "r²SCAN", "starting_structure": "a measured one from the Crystallography Open Database"}, "ground_state": {"method": "r²SCAN", "program": "our DFT code", "energy_above_hull_meV_per_atom": 0, "magnetic_order": "none"}, "notes_on_the_results": {"notes": ["VASP then ran HSE06 on three of the defect's structures and on the perfect cell, with the atoms held. Those are the states that were stable in r²SCAN or might become so, and the hybrid hasn't tested any other charge. The valence-band top is the perfect cell's highest level, moved by r²SCAN's step from its k-point to the true top, and the gap of 4.1 eV is HSE06's by our DFT code.", "As the Fermi level rises through the gap, the defect's charge goes from +1 to 0, then −1. (+1/0) lies 2.02 eV above the valence-band top and 2.12 eV below the conduction-band bottom. (0/−1) lies 2.79 eV above the valence-band top and 1.34 eV below the conduction-band bottom.", "Counting from the valence-band top, the study from r²SCAN's energies, in the same gap, has (+1/0) at 1.97 eV; (0/−1) at 2.84 eV.", "At a charge of +1, it has 3 S at 2.02 Å, where B had 3 S at 1.83 Å. At a charge of 0, with one unpaired electron and 52% of the atoms' spin on one Si, it has 3 S at 2.11 Å, where B had 3 S at 1.83 Å, and lies 0.6 Å off the site. At a charge of −1, it has 3 S at 2.25 Å, where B had 3 S at 1.83 Å, and lies 1.0 Å off the site.", "HSE06 often makes so wide a gap too narrow, by a few tenths of an eV or, in the widest, by over 2 eV, so levels may lie further from one edge or both than is given, and one just inside the true gap may be missed.", "The remaining notes are on the crystal's structure and ground state.", "Only estimates put some other structures of this formula higher, so one may still be lower. They rest partly on a stored DFT result in ABINIT's r²SCAN, shifted by a fit to the scale of our DFT code's r²SCAN, and partly on a structure that a learned potential relaxed, and DFT didn't."], "on_the_method": {"known_error": "Twenty donors' levels were 0.13 eV from measured ones on average, but the eight deeper than 0.1 eV were 0.3 off and the worst 1.2."}}, "run_times": {"this_property": ["Our DFT code, r²SCAN single point (28 atoms, 24 k-points): 9 s on 4 vCPUs (AMD EPYC).", "Our DFT code, HSE06 single point with band energies (28 atoms, 12 k-points, bands at 4 k-points): 93 s on 16 vCPUs (AMD EPYC).", "Our DFT code, r²SCAN single point with band energies (28 atoms, 54 k-points, bands at 4 k-points): 5 s on 16 vCPUs (AMD EPYC).", "Our DFT code, r²SCAN DFPT Γ-point phonons, permittivity and Born charges with their ground state (28 atoms, 24 k-points, further k-points of its own for the field's response): 48 s on 16 vCPUs (AMD EPYC).", "pydefect, finite-size charge corrections, 12 runs: 2 to 8 s each on 4 vCPUs, summing to 58 s.", "Its runs, timed or not, include those on the perfect crystal, and the semilocal search for the defect's structures."]}}